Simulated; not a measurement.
{"material": "amorphous Nb₀.₉Zr₀.₁O₂.₄₅ on monolayer WSe₂", "family": "amorphous insulators on monolayer channels", "design": {"channel": "WSe2", "host": "Nb", "guest": "Zr", "share": 0.1, "nitrogen": 0}, "what": "one cell of amorphous Nb₀.₉Zr₀.₁O₂.₄₅", "formula": "Nb26Zr3O71", "method": "Quenched from the melt with the learned potential PET-MAD, which also gave the vibrations, and relaxed with its cell in r²SCAN (our DFT code). The gap with vibrations is from one snapshot, so its difference from the gap at rest is noisy. A gap is at Γ. It passes over one filled level for every 20 anions, and up to as many empty ones that are spread over fewer than ten atoms. The number of empty levels that are passed over is 0 in r²SCAN, 0 in HSE06, and in dielectric-dependent PBE0 0 at rest and 2 in the snapshot. So those four gaps may not all end on the same level. With no empty level passed over in each, and the same filled ones, the gaps would be 3.68, 4.73, 5.39 and 4.84 eV. Our DFT code is version 0.2.0, and VASP is version 6.6.1, in our patched build r10. PET-MAD gives forces in two ways, as the gradient of its energy and by a quicker direct prediction, which needn't agree with it. This cell was quenched with the gradient, and the glasses in the method's own check against measurements with the direct forces. The optical permittivity is from r²SCAN in VASP.", "check_against_measurements": {"summary": "This method failed its check, against 20 barriers for holes by photoemission on MoS₂ and WS₂ of one or more layers. A change of insulator was 1.31 eV off (root mean square), where 0.5 was allowed and predicting no change gives 1.28. The values were 1.0 eV off, and the worst, one each of TiO₂ and ZnO, 2.5 eV. Three changes of channel on silica were 0.95 eV off, against 0.57. Six conduction edges by internal photoemission were from 0.4 eV too low to 1.4 eV too high. These figures are from before hydrogen was tethered to the anions in the melt. The channel's gap, which the barrier for electrons subtracts, is unchecked, as are the density, the permittivity and the bonds.", "properties": {}}, "caveats": ["By our own rule, a cell is partly crystallised if its cations' strongest Bragg peak is over half a perfect crystal's. Glassy ones have 0.15 to 0.4 of it, and some lie between.", "The hybrid's gaps of these glasses can miss those of real films by about 2 eV either way. Silica's is 9.9 eV against a measured 8.9 (Afanas'ev and Stesmans, 2000)."], "quench_ps": 13.8, "partly_crystallised": false, "density_g_cm3": 3.908, "optical_permittivity_zz": 4.187, "gap_ev": {"r2scan": 3.683, "hse06": 4.731, "dielectric_dependent_pbe0": 5.394, "dielectric_dependent_pbe0_with_vibrations": 4.968}, "cations": {"Nb": {"anions_around": 5.231, "median_bond_angstrom": 1.936}, "Zr": {"anions_around": 6.333, "median_bond_angstrom": 2.12}}, "largest_force_left_ev_angstrom": 0.045, "structure_from_learned_potential": {"lattice_angstrom": [[11.779, 0.0, 0.0], [0.0, 11.779, 0.0], [0.0, 0.0, 11.779]], "sites_fractional": [["O", 0.936, 0.7417, 0.2942], ["Zr", 0.2557, 0.4083, 0.8354], ["O", 0.9758, 0.6378, 0.7798], ["O", 0.5922, 0.7684, 0.2434], ["Nb", 0.2814, 0.0091, 0.536], ["O", 0.9034, 0.8901, 0.6918], ["O", 0.2138, 0.1819, 0.5257], ["Nb", 0.5256, 0.3259, 0.1787], ["O", 0.6288, 0.5823, 0.4103], ["O", 0.9458, 0.5102, 0.429], ["Nb", 0.8616, 0.0821, 0.0892], ["O", 0.3148, 0.0613, 0.3855], ["O", 0.7114, 0.043, 0.1101], ["O", 0.7178, 0.5511, 0.2098], ["O", 0.9778, 0.1025, 0.72], ["Nb", 0.8539, 0.0179, 0.7892], ["Nb", 0.0993, 0.1872, 0.6603], ["Nb", 0.6173, 0.2345, 0.4284], ["O", 0.9996, 0.7008, 0.5455], ["Nb", 0.5229, 0.573, 0.812], ["O", 0.3438, 0.8646, 0.5043], ["O", 0.9232, 0.9069, 0.4587], ["O", 0.3774, 0.9438, 0.8652], ["Nb", 0.4092, 0.8272, 0.9529], ["O", 0.2542, 0.3991, 0.4337], ["O", 0.81, 0.8824, 0.885], ["O", 0.1677, 0.6355, 0.3685], ["O", 0.2299, 0.2553, 0.2523], ["O", 0.7162, 0.9303, 0.3234], ["O", 0.4839, 0.4619, 0.2468], ["O", 0.5179, 0.0997, 0.8057], ["O", 0.2428, 0.8471, 0.3083], ["Nb", 0.356, 0.113, 0.8035], ["O", 0.1906, 0.5685, 0.8084], ["O", 0.4184, 0.669, 0.3381], ["O", 0.9206, 0.0216, 0.2369], ["O", 0.4921, 0.9873, 0.2284], ["O", 0.5578, 0.6105, 0.0873], ["O", 0.313, 0.4326, 0.6645], ["O", 0.6037, 0.3624, 0.5137], ["Nb", 0.9066, 0.3352, 0.4417], ["Nb", 0.6692, 0.5223, 0.5469], ["Nb", 0.231, 0.4992, 0.5574], ["O", 0.8607, 0.1019, 0.9239], ["O", 0.2407, 0.0581, 0.156], ["O", 0.8096, 0.4254, 0.5552], ["O", 0.2892, 0.6488, 0.5521], ["O", 0.4044, 0.0568, 0.6328], ["Nb", 0.3007, 0.7322, 0.411], ["Nb", 0.9222, 0.5331, 0.9017], ["O", 0.5503, 0.5479, 0.6549], ["O", 0.5577, 0.8685, 0.0331], ["O", 0.4119, 0.2359, 0.1226], ["O", 0.9634, 0.9451, 0.0374], ["O", 0.4101, 0.4872, 0.8677], ["O", 0.0163, 0.5249, 0.1982], ["O", 0.3505, 0.8545, 0.1052], ["Nb", 0.884, 0.8136, 0.0055], ["Nb", 0.5752, 0.035, 0.6653], ["O", 0.8132, 0.6435, 0.9856], ["O", 0.2644, 0.7515, 0.9259], ["O", 0.4891, 0.7217, 0.8545], ["Nb", 0.6216, 0.9128, 0.1702], ["O", 0.1269, 0.2998, 0.7581], ["O", 0.5953, 0.1041, 0.5123], ["O", 0.8642, 0.2313, 0.1204], ["O", 0.8382, 0.4357, 0.029], ["Nb", 0.2922, 0.2463, 0.3899], ["O", 0.6517, 0.5286, 0.884], ["O", 0.8759, 0.4542, 0.7774], ["O", 0.5806, 0.8903, 0.6662], ["O", 0.7954, 0.8326, 0.1394], ["O", 0.7331, 0.074, 0.7129], ["O", 0.4483, 0.2558, 0.3752], ["Zr", 0.9757, 0.3661, 0.1193], ["O", 0.3546, 0.2645, 0.7912], ["O", 0.0865, 0.2431, 0.0791], ["Nb", 0.2439, 0.2187, 0.0744], ["O", 0.2143, 0.0767, 0.7088], ["Nb", 0.328, 0.9562, 0.2247], ["O", 0.0229, 0.7248, 0.9688], ["O", 0.7819, 0.2365, 0.4303], ["O", 0.6142, 0.3835, 0.0623], ["O", 0.6333, 0.2454, 0.2644], ["O", 0.2629, 0.355, 0.9961], ["Nb", 0.6995, 0.5288, 0.0509], ["Nb", 0.0134, 0.8486, 0.5911], ["Zr", 0.9236, 0.5543, 0.631], ["Nb", 0.0152, 0.6096, 0.3265], ["O", 0.0836, 0.487, 0.6039], ["Nb", 0.133, 0.7097, 0.8447], ["O", 0.1225, 0.8088, 0.7231], ["O", 0.0419, 0.4573, 0.9663], ["O", 0.0045, 0.2601, 0.5388], ["O", 0.2748, 0.1266, 0.9463], ["O", 0.961, 0.3283, 0.2965], ["Nb", 0.8651, 0.8954, 0.3122], ["O", 0.1305, 0.952, 0.5385], ["Nb", 0.5666, 0.6136, 0.2515], ["O", 0.7687, 0.6293, 0.6056]]}, "structure_after_r2scan": {"lattice_angstrom": [[11.715, 0.267, 0.085], [0.267, 11.761, -0.168], [0.085, -0.168, 11.804]], "sites_fractional": [["O", 0.9237, 0.7375, 0.2958], ["Zr", 0.2492, 0.414, 0.8369], ["O", 0.981, 0.6524, 0.7653], ["O", 0.603, 0.761, 0.2391], ["Nb", 0.2787, 0.0079, 0.5401], ["O", 0.9015, 0.8931, 0.6899], ["O", 0.2098, 0.1845, 0.5349], ["Nb", 0.5449, 0.3218, 0.1638], ["O", 0.6263, 0.5765, 0.4062], ["O", 0.9369, 0.5126, 0.4328], ["Nb", 0.846, 0.081, 0.0957], ["O", 0.3076, 0.0585, 0.3894], ["O", 0.6945, 0.0469, 0.1173], ["O", 0.7292, 0.5388, 0.2039], ["O", 0.9782, 0.1008, 0.7385], ["Nb", 0.8499, 0.0231, 0.7948], ["Nb", 0.0958, 0.1836, 0.6696], ["Nb", 0.6141, 0.2382, 0.4353], ["O", 0.0037, 0.7054, 0.5346], ["Nb", 0.5223, 0.5656, 0.8186], ["O", 0.3303, 0.8578, 0.5045], ["O", 0.9183, 0.9114, 0.4559], ["O", 0.3693, 0.935, 0.861], ["Nb", 0.3944, 0.822, 0.9533], ["O", 0.2465, 0.4026, 0.4437], ["O", 0.8064, 0.8843, 0.8826], ["O", 0.1638, 0.6399, 0.3591], ["O", 0.2473, 0.2618, 0.2557], ["O", 0.7059, 0.9323, 0.3274], ["O", 0.4948, 0.4556, 0.2348], ["O", 0.5173, 0.088, 0.8082], ["O", 0.2345, 0.8481, 0.3097], ["Nb", 0.3562, 0.1072, 0.8089], ["O", 0.2123, 0.5827, 0.7491], ["O", 0.4187, 0.669, 0.3191], ["O", 0.9099, 0.0192, 0.2372], ["O", 0.4803, 0.9778, 0.2336], ["O", 0.5699, 0.602, 0.0822], ["O", 0.3128, 0.4077, 0.6646], ["O", 0.6029, 0.3695, 0.5202], ["Nb", 0.9049, 0.3339, 0.4569], ["Nb", 0.6641, 0.5291, 0.5481], ["Nb", 0.2297, 0.4998, 0.5772], ["O", 0.8422, 0.1052, 0.9336], ["O", 0.2334, 0.0659, 0.1638], ["O", 0.8059, 0.4304, 0.5653], ["O", 0.3008, 0.636, 0.5352], ["O", 0.4086, 0.0511, 0.6285], ["Nb", 0.297, 0.7252, 0.4021], ["Nb", 0.9431, 0.5469, 0.8983], ["O", 0.5453, 0.5546, 0.6594], ["O", 0.5497, 0.8662, 0.0348], ["O", 0.4265, 0.2375, 0.1133], ["O", 0.9557, 0.9458, 0.0348], ["O", 0.4017, 0.4901, 0.8698], ["O", 0.0164, 0.5186, 0.2051], ["O", 0.3399, 0.8569, 0.1031], ["Nb", 0.8812, 0.8145, 0.9999], ["Nb", 0.5781, 0.0314, 0.6611], ["O", 0.8115, 0.6448, 0.9806], ["O", 0.2587, 0.7425, 0.9185], ["O", 0.4952, 0.7149, 0.8659], ["Nb", 0.6147, 0.9095, 0.1666], ["O", 0.1221, 0.2981, 0.7648], ["O", 0.6084, 0.1073, 0.517], ["O", 0.8549, 0.2305, 0.1342], ["O", 0.8767, 0.443, 0.0202], ["Nb", 0.2886, 0.2497, 0.4017], ["O", 0.6536, 0.5117, 0.883], ["O", 0.8862, 0.4737, 0.7761], ["O", 0.5983, 0.8871, 0.653], ["O", 0.7917, 0.8375, 0.1378], ["O", 0.7311, 0.08, 0.7166], ["O", 0.4443, 0.2496, 0.4069], ["Zr", 0.9703, 0.3556, 0.1454], ["O", 0.3476, 0.2587, 0.8029], ["O", 0.092, 0.2562, 0.0862], ["Nb", 0.256, 0.2266, 0.0805], ["O", 0.2178, 0.0729, 0.713], ["Nb", 0.3158, 0.9587, 0.2312], ["O", 0.0171, 0.7193, 0.9567], ["O", 0.7822, 0.2447, 0.4308], ["O", 0.6471, 0.37, 0.0547], ["O", 0.6274, 0.2405, 0.2711], ["O", 0.2658, 0.3555, 0.9972], ["Nb", 0.7144, 0.5222, 0.0435], ["Nb", 0.0085, 0.8576, 0.5813], ["Zr", 0.9208, 0.5667, 0.6252], ["Nb", 0.0102, 0.6086, 0.3329], ["O", 0.0756, 0.4794, 0.6011], ["Nb", 0.1353, 0.7075, 0.8206], ["O", 0.1261, 0.8151, 0.7143], ["O", 0.0937, 0.4968, 0.9118], ["O", 0.9933, 0.2495, 0.5542], ["O", 0.2828, 0.1234, 0.9577], ["O", 0.9708, 0.3208, 0.3137], ["Nb", 0.8545, 0.8953, 0.3104], ["O", 0.1203, 0.9683, 0.5457], ["Nb", 0.5743, 0.6096, 0.2478], ["O", 0.7608, 0.6398, 0.5987]]}, "run_times": ["r²SCAN and HSE06 on the channel in our DFT code, 2 runs (3 to 12 atoms): 24 to 45 s each on 16 vCPUs (AMD EPYC, Intel Xeon).", "melt and quench of the film with PET-MAD, 16 runs (126 atoms): 1,323 to 2,198 s each on 4 vCPUs (AMD EPYC, Intel Xeon).", "relaxation of the sheet on the film with PET-MAD and D3, 16 runs (162 atoms): 362 to 617 s each on 4 vCPUs (AMD EPYC).", "r²SCAN+rVV10 relaxation of the stack in our DFT code, 16 runs (162 atoms): 83 to 494 s each on 16 vCPUs (AMD EPYC, Intel Xeon).", "melt, quench and vibrations of the glass with PET-MAD, on its energy's gradient, 6 runs (100 atoms): 3,254 to 3,373 s each on 4 vCPUs (AMD EPYC).", "r²SCAN relaxation of the glass in our DFT code, 6 runs (100 atoms): 130 to 1,316 s each on 16 vCPUs (AMD EPYC, Intel Xeon).", "levels of the glass in our DFT code, once with HSE06 and twice with dielectric-dependent PBE0, 6 runs (100 atoms): 239 to 862 s each on 16 vCPUs (AMD EPYC, Intel Xeon)."]}